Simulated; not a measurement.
{"formula": "PaIrAl", "space_group": "P-62m", "property": "electric field gradients and quadrupole couplings", "method": {"name": "r²SCAN", "program": "dft", "known_error": "These runs use's own PAW data, which differ from the ground state's."}, "notes": ["The gradients are for atoms at rest. Vzz is the tensor's principal value of largest size. A coupling is the size of eQVzz/h, for the isotope's tabulated quadrupole moment Q (Stone, IAEA, INDC(NDS)-0833, 2021). A site's number counts its element's sites in the structure's order.", "Spin–orbit coupling is left out, which can move the gradients at and beside Pa and Ir. In our tests it moved some heavy elements' by next to nothing, and Bi's in Bi₂Se₃ by over half.", "The remaining notes are on the crystal's structure and ground state.", "Few compounds of Pa have been made, so a missing competing phase is likelier than usual.", "DFT can miss strong correlation in the 5f bands of protactinium, so the real states at the Fermi level may be quite different."], "caution": "Some of these results are doubtful; see the notes after them.", "structure": {"cell": {"a": 7.029, "c": 4.045}, "sites": [["Pa", "3f", 0.4194, 0, 0], ["Ir", "1a", 0, 0, 0], ["Ir", "2d", "1/3", "2/3", 0.5], ["Al", "3g", 0.7647, 0, 0.5]], "relaxed_in": "r²SCAN", "starting_structure": "a calculated one from the Alexandria database"}, "values": {"sites": {"Pa": {"Vzz_1e21_V_per_m2": null}, "Ir1": {"Vzz_1e21_V_per_m2": -4.81, "asymmetry": 0.0, "Vzz_axis": "along c", "isotope": "191Ir", "quadrupole_coupling_size_MHz": 94.9, "highest_NQR_line_MHz": 47.5}, "Ir2": {"Vzz_1e21_V_per_m2": 45.5, "asymmetry": 0.0, "Vzz_axis": "along c", "isotope": "191Ir", "quadrupole_coupling_size_MHz": 898, "highest_NQR_line_MHz": 449}, "Al": {"Vzz_1e21_V_per_m2": -1.38, "asymmetry": 0.37, "isotope": "27Al", "quadrupole_coupling_size_MHz": 4.9, "highest_NQR_line_MHz": 1.43}}}, "ground_state": {"method": "r²SCAN", "program": "dft", "energy_above_hull_meV_per_atom": 0, "magnetic_order": "none"}, "notes_on_the_results": {"notes": ["In 10²¹ V/m², Vzz comes out as −31.7 (asymmetry 0.38) at Pa. That isn't given as a value, since the f shell may be partly filled, and this calculation can't be relied on for which of its orbitals are filled.", "By Löwdin's projections in the DFT code, Ir1's d orbitals hold 7.95 electrons, and dxy + dx²−y² − (dxz + dyz)/2 − dz² is −0.02, with z along the axis of Vzz; Ir2's d orbitals hold 7.81 electrons, and dxy + dx²−y² − (dxz + dyz)/2 − dz² is +0.08, with z along the axis of Vzz. These counts move charge from anions to cations, so they compare only between sites with like neighbours, and to about 0.03 electron. A positive imbalance makes Vzz more positive, but uneven p orbitals, which aren't counted, often outweigh it.", "The gradient at Ir1 and Ir2 is less sure than the known error says.", "At Al, a coarser mesh of k-points may change the gradient by up to a quarter, or by 0.04 × 10²¹ V/m² where it is small."]}, "run_times": {"this_property": ["r²SCAN single point with electric field gradients (9 atoms, 2,880 k-points): 1.7 min on 4 vCPUs (Intel Xeon).", "r²SCAN single point with electric field gradients on a coarser k-mesh as a check (9 atoms, 1,296 k-points): 76 s on 4 vCPUs (Intel Xeon).", "r²SCAN single point (9 atoms, 588 k-points): 85 s on 4 vCPUs (Intel Xeon).", "Together these used 18 vCPU-minutes."]}}